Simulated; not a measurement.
{"formula": "SmRh4B4", "space_group": "P4_2/nmc", "property": "optical response and colour of a metal", "method": {"name": "r²SCAN", "program": "our DFT code", "known_error": "In our tests on 21 metals, its reflectance near 633 nm missed the measured one by 4 percentage points in the median, but by 19 to 28 in copper, TiN and AuAl₂, and in an earlier test by 38 in VN."}, "notes": ["The spectrum is that of independent particles, without local fields or spin–orbit coupling. The free electrons' damping isn't calculated, but taken as 0.1 eV. The transitions between bands are smeared by 0.1 eV, and their lifetimes, which would smooth peaks and dips, are left out.", "A reflectance is a flat surface's at normal incidence, and the colour is that of its mirror reflection in daylight. They and ε are means over polarisations. The film is free-standing and has that mean ε, and the sunlight is AM1.5G. The sphere is far smaller than the wavelength, and a value for a range is a mean over photon energy. The dip is the lowest clear local minimum from 390 to 750 nm, and its place is only rough.", "The lowest plasmon is taken as the first energy at which ε₁ rises through zero with an ε₂ under 2, or under 5 if that zero is sharp. The strongest peak of energy loss can lie far higher. Over 8 eV ε₁ often grazes zero, so the plasmon can be many eV wide, and another zero could have counted. Its energy hasn't been tested against measurement.", "The remaining notes are on the crystal's structure and ground state.", "A real form can lie above another if it is made at high pressure or temperature. DFT can also misrank two forms, as r²SCAN puts rutile above anatase, and hcp Co above bcc."], "caution": "The crystal's structure or ground state is in some doubt; see the notes after the results.", "values": {"unscreened_plasma_energy_of_free_electrons_eV": 3.63, "least_unscreened_plasma_energy_over_polarisations_eV": 2.82, "polarisation_of_plasmon_and_onset": "across c", "lowest_plasmon_eV": 13.01, "interband_onset_eV": null, "reflectance_percent": {"450 nm": 53, "550 nm": 51, "633 nm": 52, "650 nm": 53}, "permittivity_at_633_nm": {"ε1": 0.25, "ε2": 19}, "dip_in_reflectance": {"wavelength_nm": 520, "reflectance_percent": 49}, "interband_ε2": {"0.5 eV": 50, "0.75 eV": 38, "1 eV": 26, "1.25 eV": 30, "1.5 eV": 28, "2 eV": 19, "3 eV": 15, "5 eV": 9.3}, "colour_CIELAB": {"L*": 77, "a*": 2, "b*": -2, "C*": 3}, "sunlight_absorbed_by_an_opaque_piece_percent": 43, "daylight_through_a_10_nm_film_percent": 24, "width_of_hyperbolic_range_eV": 0.0, "absorption_of_a_small_sphere_in_water_um2_per_um3": {"400 to 700 nm": 14, "700 to 1350 nm": 5.0}, "mean_interband_ε2_from_800_to_2500_nm": 33}, "structure": {"origin_choice": 2, "cell": {"a": 5.327, "c": 7.465}, "sites": [["Sm", "2a", 0.75, 0.25, 0.75], ["Rh", "8g", 0.25, 0.5017, 0.6061], ["B", "8g", 0.25, 0.0804, 0.9018]], "relaxed_in": "r²SCAN", "starting_structure": "a calculated one from the Materials Project"}, "ground_state": {"method": "r²SCAN", "program": "our DFT code", "energy_above_hull_meV_per_atom": 33, "magnetic_order_without_4f_moments": "none"}, "notes_on_the_results": {"notes": ["Our DFT code found the electrons' ground state again for the spectrum, with its own PAW datasets, at the structure that an earlier build had relaxed. The spectrum's ε₁ includes, at each photon energy, the part from the empty bands above those that are summed, and from the atoms' cores where their datasets allow that.", "The free electrons' plasma energy is 3.63 eV (4.0 across c and 2.8 along c). The plasmon is given for light polarised across c, where the crystal conducts best. That polarisation's ε₁ first rises through zero at 1.17 eV, but with an ε₂ of 24 that is too damped to count as a plasmon. The lowest zero that is sharp, or has little loss, is the plasmon at 13.01 eV.", "For light polarised across c, the ε₂ of the transitions between bands is already over 1 at 0.3 eV, the lowest energy that is looked at, so no onset is given. A clear window, in which it stays under 1 just above the plasmon, is looked for only where the plasmon lies under 5 eV.", "At 633 nm, by axis, ε is 2.0 + 17i across c and −3.3 + 23i along c. Depending on the polarisation, it reflects 49% across c and 59% along c, a contrast of 10 points.", "The absorption of a small sphere of it in water has no strong, clear peak between 0.5 and 5 eV, but rises to 41 μm² per μm³ by 5 eV. The sphere's plasmon needs ε₁ near −3.5 and a small ε₂.", "From 6.67 eV to 7.21 eV, ε₁ is negative for one polarisation and positive for another, and that is the widest of several such stretches. But to count as hyperbolic it has to be larger in size than ε₂ in both, and no such range is 0.05 eV wide. Within that stretch it comes nearest at 6.96 eV, where ε is 0.47 + 7.6i across c and −0.55 + 6.6i along c.", "The 4f electrons of Sm are held in the core, so their absorption is missing.", "The remaining notes are on the crystal's structure and ground state.", "Another structure of this formula, one built by analogy with a form of SmIr₄B₄, in space group P4_2/n, lies 32 meV per atom below the crystal.", "Sm is calculated as trivalent, with its 4f electrons held in the core, so their moment and levels are left out. For the structure and ground state, its PAW file is pslibrary's, regenerated with an added f projector that was set by agreement with VASP."]}, "run_times": {"this_property": ["Our DFT code, r²SCAN single point with independent-particle optics (18 atoms, 256 k-points, 121 empty bands, k·p interpolation between the k-points): 28 s on 16 vCPUs (Intel Xeon)."]}}